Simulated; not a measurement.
{"formula": "YB2", "space_group": "P6/mmm", "property": "plasma frequency and Fermi velocity", "method": {"name": "r²SCAN", "program": "The DFT code and BoltzTraP2 26.3.1", "known_error": "In our tests on 28 metals, its plasma frequencies missed the measured ones by 13% in the median and were mostly too high, most of all in the magnets Fe and FeSn, at 1.7 and 2.6 times the measured."}, "notes": ["BoltzTraP2 interpolated the bands from 396 irreducible k-points. The sums over the Fermi surface are at 300 K, without spin–orbit coupling. The plasma frequency is Drude's, unscreened. All electrons are taken to have one mean free path λ, which isn't calculated. Correlations that make electrons heavier are left out."], "values": {"plasma_frequency_eV": 5.2, "rms_fermi_velocity_1e5_m_per_s": 6.63, "resistivity_times_mean_free_path_1e-16_ohm_m2": 12.2, "lowest_plasma_frequency_eV": 4.78, "highest_plasma_frequency_eV": 5.4, "resistivity_times_mean_free_path_along_best_axis_1e-16_ohm_m2": 11.1, "resistivity_times_mean_free_path_along_worst_axis_1e-16_ohm_m2": 15.1}, "structure": {"cell": {"a": 3.299, "c": 3.866}, "sites": [["Y", "1a", 0, 0, 0], ["B", "2d", "1/3", "2/3", 0.5]], "relaxed_in": "r²SCAN", "starting_structure": "a measured one from the Crystallography Open Database"}, "ground_state": {"method": "r²SCAN", "program": "dft", "energy_above_hull_meV_per_atom": 0, "magnetic_order": "none"}, "notes_on_the_results": {"notes": ["The plasma frequency is 5.40 eV in the ab plane and 4.78 along c, with a root mean square of 5.20.", "The resistivity times λ is 11.1 × 10⁻¹⁶ Ω m² in the ab plane and 15.1 along c, with a harmonic mean of 12.2."]}, "run_times": {"this_property": ["r²SCAN single point with band energies, 3 runs (3 atoms, 1,440 k-points): from 2 s (bands at 168 k-points) to 5 s (bands at 396 k-points) on 4 vCPUs, summing to 10 s.", "BoltzTraP2, band interpolation and Boltzmann transport, 2 runs (3 atoms, 3 bands): 7 s (168 irreducible k-points) and 7 s (396 irreducible k-points) on 4 vCPUs (Intel Xeon).", "Together these used 96 vCPU-seconds."]}}